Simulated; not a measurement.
{"formula": "Tl2Zn3RuF12", "space_group": "R-3m", "property": "electric field gradients and quadrupole couplings", "method": {"name": "r²SCAN", "program": "dft", "known_error": "In our tests on 74 crystals, none a known magnet or with a U, 83 quadrupole couplings lay typically 10% from the measured ones, but small ones can be far off, and in four salts with nearly degenerate d orbitals Fe's Mössbauer splittings were mostly 1.6 to 3 times too large."}, "notes": ["The gradients are for atoms at rest. Vzz is the tensor's principal value of largest size. A coupling is the size of eQVzz/h, for the isotope's tabulated quadrupole moment Q (Stone, IAEA, INDC(NDS)-0833, 2021). A site's number counts its element's sites in the structure's order.", "Spin–orbit coupling is left out, which can move the gradients at and beside Tl. In our tests it moved some heavy elements' by next to nothing, and Bi's in Bi₂Se₃ by over half.", "We haven't compared a gradient at Tl with measurement, so the known error doesn't cover it.", "The gradients are those of the magnetic state, whose order, uneven filling of the orbitals or slight distortion can give a site a gradient or an asymmetry that the structure's symmetry forbids. Where it makes a site's atoms differ, the largest is given. An NQR line leaves out the hyperfine field of that order, which would split it.", "The remaining notes are on the crystal's structure and ground state.", "The magnetic orders were compared without spin–orbit coupling, which is strong on Ru, and can change which is lowest.", "r²SCAN can choose the wrong magnetic order, or give one to a crystal that really has none."], "caution": "Some of these results are doubtful; see the notes after them.", "structure": {"cell": {"a": 7.241, "c": 18.7}, "sites": [["Tl", "6c", 0, 0, 0.4054], ["Zn", "9d", 0.5, 0, 0.5], ["Ru", "3a", 0, 0, 0], ["F", "18h", 0.1289, 0.8711, 0.9442], ["F", "18h", 0.135, 0.865, 0.1896]], "relaxed_in": "r²SCAN", "starting_structure": "a calculated one from the Alexandria database"}, "values": {"sites": {"Tl": {"Vzz_1e21_V_per_m2": 2.29, "asymmetry": 0.0}, "Zn": {"Vzz_1e21_V_per_m2": 7.28, "asymmetry": 0.29, "Vzz_axis": "towards a neighbouring F", "isotope": "67Zn", "quadrupole_coupling_size_MHz": 21.5, "highest_NQR_line_MHz": 6.34}, "Ru": {"Vzz_1e21_V_per_m2": -24.5, "asymmetry": 0.0, "isotope": "101Ru", "quadrupole_coupling_size_MHz": 272, "highest_NQR_line_MHz": 81.7}, "F1": {"Vzz_1e21_V_per_m2": 13.5, "asymmetry": 0.01}, "F2": {"Vzz_1e21_V_per_m2": 6.93, "asymmetry": 0.85}}}, "ground_state": {"method": "r²SCAN", "program": "dft", "energy_above_hull_meV_per_atom": 45, "magnetic_order": "ferromagnetic", "kind_of_order_is_decided_in_this_method": false}, "notes_on_the_results": {"notes": ["Where the asymmetry is near 1, Vzz's sign and axis say little.", "The remaining notes are on the crystal's structure and ground state.", "The magnetic order is undecided, since the lowest states are too close to rank with confidence. The spins lie 7.2 Å or more apart and hardly couple, so they would be paramagnetic at all but the lowest temperatures.", "The gap depends on the order: in r²SCAN and on the same k-points, another state, with opposed spins and no net moment, has a gap that is 0.06 eV wider.", "Without a U, the gap in r²SCAN of a compound with moments on an open d shell can be several times too narrow."]}, "run_times": {"this_property": ["r²SCAN single point with electric field gradients (18 atoms, 150 k-points, spin-polarised): 13 s on 16 vCPUs (Intel Xeon)."]}}